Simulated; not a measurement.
{"formula": "LaZn4Ge3", "space_group": "P4/mmm", "property": "Bader charges", "method": {"name": "r²SCAN, with Bader's analysis of the density", "program": "our DFT code", "known_error": "In our tests on over 100 crystals, our DFT code's and VASP's mean charges of an element differed by 0.01 e in the median, and by about 0.3 e at most, in perchlorates, where our DFT code's match a calculation with all the electrons."}, "notes": ["Sites are numbered by element in the order of the structure's list, and are given only where an element's atoms differ by 0.05 e or more.", "A Bader charge is not an oxidation state: in a salt it's usually smaller, and in an alloy it also counts how the atoms share the space.", "Our own script averages the atoms' charges, and gives any maximum of the density on a bond between two like atoms of a non-metal or metalloid to those atoms.", "Electrons between the atoms, as in an electride, count as an atom's unless the density has a maximum there."], "values": {"mean_charges_e": {"La": 1.52, "Zn": 0.16, "Ge": -0.73}, "charges_of_unlike_sites_e": {"Ge1": -0.66, "Ge2": -0.76}, "mean_basin_volumes_Å3": {"La": 23.1, "Zn": 15.8, "Ge": 22.0}}, "structure": {"cell": {"a": 4.475, "c": 7.589}, "sites": [["La", "1a", 0, 0, 0], ["Zn", "4i", 0, 0.5, 0.3266], ["Ge", "1b", 0, 0, 0.5], ["Ge", "2h", 0.5, 0.5, 0.1615]], "relaxed_in": "r²SCAN", "starting_structure": "a calculated one from the Alexandria database"}, "ground_state": {"method": "r²SCAN", "program": "our DFT code", "energy_above_hull_meV_per_atom": 66, "magnetic_order": "none"}, "run_times": {"this_property": ["Our DFT code, r²SCAN single point with Bader charges (8 atoms, 576 k-points): 17 s on 4 vCPUs (AMD EPYC)."]}}